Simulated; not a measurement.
{"formula": "PbTaSe2", "space_group": "P-6m2", "property": "sound speeds, the Debye temperature, and rough estimates of the thermal conductivity", "method": {"name": "Christoffel's equation for sound, starting from the crystal as relaxed in LDA", "program": "dft", "run_in": "LDA", "by_quantity": ["Debye temperature, longitudinal speed of sound, transverse speed of sound: LDA, from the elastic constants"], "in_general": "The elastic constants, from strained cells in the ground state's own method, give the speeds and the Debye temperature. Cahill's model gives the conductivity of a glass, and Slack's formula a rough one for the crystal, with no scattering calculated and the anharmonicity guessed from Poisson's ratio. In our test on 51 measured crystals, with r²SCAN's elastic constants, Slack's was typically off by a factor of 2.6, either way. The ground state's own program gives the stresses. Our own scripts fit the elastic constants to them, and apply the published formulas."}, "structure": {"cell": {"a": 3.395, "c": 9.259}, "sites": [["Pb", "1a", 0, 0, 0], ["Ta", "1d", "1/3", "2/3", 0.5], ["Se", "2g", 0, 0, 0.3223]], "relaxed_in": "LDA", "starting_structure": "a measured one from the Crystallography Open Database"}, "values": {"longitudinal_sound_speed_of_a_polycrystal_in_km/s": 3.28, "shear_sound_speed_of_a_polycrystal_in_km/s": 1.57, "Debye_mean_of_the_sound_speeds_in_km/s": 1.55, "highest_sound_speed_in_any_direction_in_km/s": 4.26, "lowest_sound_speed_in_any_direction_in_km/s": 0.74, "acoustic_impedance_of_a_polycrystal_in_MRayl": 32.2, "Debye_temperature_from_the_elastic_constants_in_K": 162, "least_lattice_thermal_conductivity_at_300_K_by_Cahill's_model_in_W/(m_K)": 0.43, "lattice_thermal_conductivity_at_300_K_by_Slack's_formula_in_W/(m_K)": null}, "notes_on_the_results": {"notes": ["Sound, from the elastic constants by the DFT code's LDA: in a polycrystal 3.28 km/s lengthwise and 1.57 in shear, from a bulk modulus of 73.2 GPa, a shear modulus of 24.2 GPa and a density of 9.81 g/cm³. Its acoustic impedance is 32.2 MRayl.", "The three waves' speeds in km/s are 3.82, 2.26 and 0.74 along a; 4.26, 0.74 and 0.74 along c. Over all directions they range from 0.74 to 4.26.", "Debye temperature: 162 K, from a mean speed of 1.55 km/s, which is over the single crystal's directions and weights the slowest waves most.", "Cahill's model gives 0.43 W/(m K) at 300 K for the conductivity that its lattice would have as a glass, which is roughly the least that it could have.", "In LDA it is a metal, whose electrons carry and scatter heat, so Slack's estimate is left out."]}, "run_times": {"this_calculation": ["LDA relaxation in a fixed cell for the elastic constants, 4 runs (4 atoms, 3,872 k-points): from 11 s (4 steps) to 61 s (5 steps) on 16 vCPUs (AMD EPYC), summing to 2.2 min."]}}